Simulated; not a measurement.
{"property": "migration barrier, by several methods", "host": "GeO2", "host_structure": "α-quartz", "defect": "interstitial K", "charge": 1, "unpaired_electrons": 0, "definition": "The highest point of the lowest path that was found on which the guest can travel without end in at least one direction, counted from the defect's lowest form (a form is a relaxed local minimum), at a fixed charge and spin. As for diffusion in equilibrium, the path needn't pass through that form, though a guest that starts there has to get out of it first. The guest may take a host atom's site while that atom stays beside it (within 3.3 Å for the lowest form, unless the path has a lower one, and about 4.7 Å on the way, or 0.3 Å more in the larger cell). It leaves out the energy to form the defect, and any trapping at others. That path is r²SCAN's, for travel along [0 0 1]. Only this charge was tried. It needn't be the stable one at a given Fermi level.", "in_every_method": "The structures are r²SCAN's, in fixed supercells on the host's r²SCAN lattice, and the other methods' values are at those. A method shares the doubts of those that it builds on. There is no zero-point, thermal or spin–orbit term, and the two functionals have no added dispersion term. The values are for supercells with no spin polarisation, and a state with opposite moments on two parts of the defect can be lower. A charged cell has a uniform background, and no correction, which would nearly cancel in a barrier.", "check_against_measurements": "The only measured barriers of interstitials in oxides were of H, Li and He in TiO₂, SnO₂ and In₂O₃. The methods agreed far better with each other than with those. The search can miss a lower form or path, which no later method would mend, and a measured barrier can include trapping or be along a harder direction.", "methods": [{"method": "r²SCAN", "program": "dft", "how": "Plane-wave PAW DFT, on the host's r²SCAN lattice, with the supercell fixed and all atoms free. Forms were relaxed from many starts and joined by climbing-image elastic bands, in r²SCAN at 420 eV, in 72 sites with one mean-value k-point. The search then went on from its low forms and hops in 243 sites with the Γ point. In all it took 64 relaxations and 17 bands in r²SCAN. r²SCAN's barrier is from single points on the deciding structures, at 520 eV with one mean-value k-point. Those runs were made earlier, and aren't among the times below.", "known_error": "It missed 5 measured barriers in oxides by 0.42 eV on average (at worst 1.16 too low).", "barrier_eV": 0.24}, {"method": "HSE06", "program": "dft", "how": "r²SCAN's value, plus the change from r²SCAN to HSE06 in self-consistent single points, in 72 sites at 520 eV with one mean-value k-point.", "known_error": "It missed 5 measured barriers in oxides by 0.44 eV on average (at worst 1.17 too low).", "barrier_eV": 0.24}, {"method": "RPA+ on r²SCAN's orbitals", "program": "dft", "how": "r²SCAN's value, plus the change from r²SCAN to exact exchange with random-phase correlation and a local short-range correction, evaluated once on r²SCAN's orbitals. That is for the whole cell of 72 sites at 500 eV, without the cores' correlation, at the one k-point (½, ½, 0).", "known_error": "It missed 5 measured barriers in oxides by 0.47 eV on average (at worst 1.16 too low). Another k-point moved its change by up to 0.24 eV in a test with a small gap, and by 0.03 or less in four others.", "barrier_eV": 0.25, "each_run_with_its_scf": ["15.3 minutes on 32 vCPUs, with 20 GiB", "15.9 minutes on 32 vCPUs, with 20 GiB"]}, {"method": "RPA+ on HSE06's orbitals", "program": "dft", "how": "HSE06's value, plus the change from HSE06 to exact exchange with random-phase correlation and a local short-range correction, evaluated once on HSE06's orbitals. That is for the whole cell of 72 sites at 500 eV, without the cores' correlation, at the one k-point (½, ½, 0).", "known_error": "It missed 5 measured barriers in oxides by 0.47 eV on average (at worst 1.16 too low). Other k-points moved its change by up to 0.05 eV in five hops in Si and Ge.", "barrier_eV": 0.25, "each_run_with_its_scf": ["16.7 minutes on 32 vCPUs, with 24 GiB", "18.2 minutes on 32 vCPUs, with 24 GiB"]}, {"method": "CCSD(T) embedded in RPA+", "program": "dft", "how": "The value in RPA+ on HSE06's orbitals, plus the change when coupled cluster with singles, doubles and perturbative triples replaces it for 56 electrons on and around 1 K and 6 O, in the same cell and at the same k-point. It keeps about 8 to 11 virtual natural orbitals for each occupied one, with an MP2 correction for more. The rest of the crystal stays in RPA+.", "known_error": "It missed 5 measured barriers in oxides by 0.46 eV on average (at worst 1.13 too low). A larger region or more virtual orbitals moved it by up to 0.03 eV in five simple closed-shell hops.", "barrier_eV": 0.25, "each_run_with_its_scf_and_rpa": ["41.7 minutes on 32 vCPUs, with 33 GiB", "48.1 minutes on 32 vCPUs, with 33 GiB"]}], "warnings_in_those_runs": {"correlation_precision": "With these settings, the correlated method runs partly below double precision."}, "structures": {"about": "r²SCAN's places in the smaller cell, in Å, of the atoms near the change, at the minimum and then at the saddle, where like atoms are paired by nearness. The saddle needn't lie beside the minimum, so the arrows needn't show a single hop, and an atom's periodic image may be nearer to the guest than the place that is shown. A star marks CCSD(T)'s region.", "unit_cell_ang": [[4.986, 0.0, 0.0], [-2.493, 4.318, 0.0], [0.0, 0.0, 5.677]], "supercell_ang": [[9.973, 0.0, 0.0], [-4.986, 8.637, 0.0], [0.0, 0.0, 11.354]], "atoms": ["K* 0.00 0.00 0.00 → -0.56 -0.14 -0.94", "O* -0.17 -2.35 0.44 → 0.01 -2.12 0.46", "O* -0.18 2.35 -0.42 → -0.38 2.20 -0.43", "O* -2.22 0.62 -1.43 → -2.69 0.87 -1.45", "O* 0.58 -1.41 -2.20 → 0.86 -1.63 -2.34", "O* 0.57 1.41 2.21 → 0.45 1.22 2.15", "O* -2.22 -0.62 1.44 → -2.13 -0.49 1.43", "O 2.39 0.43 -1.38 → 2.49 0.35 -1.44", "O 2.39 -0.43 1.39 → 2.49 -0.47 1.35", "O 0.46 1.19 -3.34 → 0.52 1.04 -3.31", "Ge -1.84 2.29 -0.98 → -2.05 2.43 -0.94", "Ge 0.78 -2.71 -1.00 → 0.93 -2.74 -0.94", "Ge 0.78 2.71 1.02 → 0.63 2.51 0.98", "Ge -1.84 -2.28 0.99 → -1.66 -2.15 1.04", "Ge 1.55 -0.09 -2.84 → 1.72 -0.19 -2.91", "O -2.73 -2.75 -0.41 → -2.52 -2.54 -0.44", "Ge 1.55 0.08 2.85 → 1.52 -0.04 2.75"]}, "run_times": ["r²SCAN single point, in the DFT code, 2 runs (73 atoms): 9 s each on 16 vCPUs (AMD EPYC).", "HSE06 single point, in the DFT code, 2 runs (73 atoms): 36 to 38 s each on 16 vCPUs (AMD EPYC).", "RPA+ single point on r²SCAN's orbitals, in the DFT code, 2 runs (73 atoms): 921 to 959 s each on 32 vCPUs (AMD EPYC).", "RPA+ single point on HSE06's orbitals, in the DFT code, 2 runs (73 atoms): 1,006 to 1,095 s each on 32 vCPUs (AMD EPYC).", "CCSD(T) within RPA+ single point on HSE06's orbitals, in the DFT code, 2 runs (73 atoms): 2,506 to 2,890 s each on 32 vCPUs (AMD EPYC)."]}